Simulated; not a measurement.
{"formula": "Li3BN2", "space_group": "P4_2/mnm", "property": "dielectric response", "method": {"name": "r²SCAN perturbation theory, at 0 K", "program": "dft", "known_error": "In our tests against measurements, in r²SCAN, electronic permittivities of main-group and closed-shell compounds were typically 4% too high (65 crystals), and static ones under 20 were 4% off (85, mostly measured at room temperature)."}, "notes": ["The indices and the reflectance, at normal incidence, hold well below the gap and above the vibrations, and the polarisability is by Clausius and Mossotti's relation. A single permittivity is a mean over directions, and the single index and the reflectance follow from the mean electronic permittivity. The principal indices are listed lowest first, and the birefringence is their spread.", "Tensors have x along a and y in the plane of a and b, and a Born tensor is that of the atom at its site's listed position, with a row for each direction of the field. An element's sites are numbered in the structure's order.", "The listed frequencies are harmonic, at Γ and transverse, with each degenerate set given once. Stability away from Γ wasn't calculated.", "The remaining notes are on the crystal's structure and ground state.", "The gap in r²SCAN is typically 20 to 30% too narrow, by our tests."], "structure": {"cell": {"a": 4.631, "c": 5.183}, "sites": [["Li", "2a", 0, 0, 0], ["Li", "4d", 0, 0.5, 0.25], ["B", "2b", 0, 0, 0.5], ["N", "4f", 0.2956, 0.2956, 0]], "relaxed_in": "r²SCAN", "starting_structure": "a measured one from the Crystallography Open Database"}, "values": {"static_permittivity": 16.3, "electronic_permittivity": 3.64, "ionic_permittivity": 12.7, "refractive_index": 1.91, "principal_refractive_indices": [1.868, 1.929, 1.929], "birefringence": 0.06, "reflectance_below_the_gap": 0.098, "electronic_polarisability_Å3_per_formula_unit": 6.22, "static_permittivity_tensor": [[9.97, 0, 0], [0, 9.97, 0], [0, 0, 28.9]], "electronic_permittivity_tensor": [[3.72, 0, 0], [0, 3.72, 0], [0, 0, 3.49]], "born_charges_e": [{"site": "Li1", "mean": 1.26, "tensor": [[1.19, 0.25, 0], [0.25, 1.19, 0], [0, 0, 1.38]]}, {"site": "Li2", "mean": 0.89, "tensor": [[0.88, -0.14, 0], [0.14, 0.88, 0], [0, 0, 0.91]]}, {"site": "B", "mean": 1.14, "tensor": [[1.69, -1.52, 0], [-1.52, 1.69, 0], [0, 0, 0.06]]}, {"site": "N", "mean": -2.09, "tensor": [[-2.32, -0.74, 0], [-0.74, -2.32, 0], [0, 0, -1.63]]}], "infrared_active_frequencies_cm-1": [138, 172, 260, 400, 442, 476, 602, 621, 643, 1724], "permittivity_that_each_adds": [7.83, 2.38, 0.17, 0.62, 1.01, 0.04, 0.0, 0.04, 0.37, 0.2], "other_optical_frequencies_cm-1": [99, 283, 336, 345, 369, 377, 403, 431, 509, 573, 614, 1080, 1092], "highest_polar_longitudinal_frequency_cm-1": 1797}, "ground_state": {"method": "r²SCAN", "program": "dft", "energy_above_hull_meV_per_atom": 0, "magnetic_order": "none"}, "notes_on_the_results": {"notes": ["Of the 12.7 that the ions add to the mean permittivity, 7.83 comes from the vibration at 138 cm⁻¹ (kinetic energy 82% Li and 18% N), 2.38 from that at 172 cm⁻¹ (93% Li) and 1.01 from that at 442 cm⁻¹ (77% Li and 19% N). The polar vibrations' mean frequency, weighted by what each adds and taken over inverse squares, is 159 cm⁻¹.", "The lowest optical vibration's kinetic energy is 91% Li, and the highest one's 72% B and 28% N.", "The structure's symmetry forbids piezoelectricity."]}, "run_times": {"this_property": ["r²SCAN DFPT Γ-point phonons, permittivity and Born charges with their ground state (12 atoms, 5×5×5 k-mesh, further k-points of its own for the field's response): 16 s on 16 vCPUs (AMD EPYC)."]}}